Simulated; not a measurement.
{"formula": "Cu2CdSnSe2S2", "space_group": "Fmm2", "property": "point defect", "of": {"defect": "Cu vacancy"}, "method": {"name": "HSE06 supercell at one k-point, with the atoms held where r²SCAN left them after a search in PBEsol, and corrected for its size", "program": "VASP 6.6.1, with our DFT code for the band gap and the permittivities, and pydefect 0.10.1 for the correction"}, "notes": ["A shallow level's depth isn't the hybrid's own, since the model takes its mass and permittivity from the study in r²SCAN.", "The remaining notes are on the crystal's structure and ground state.", "r²SCAN puts Cu's and Ag's filled d levels too high, so such a compound's gap is typically 0.6 to 1.1 eV too narrow, and can close."], "caution": "Some of these results are doubtful; see the notes after them.", "structure": {"cell": {"a": 8.08, "b": 8.071, "c": 11.194}, "sites": [["Cu", "8b", 0.25, 0.25, 0], ["Cd", "4a", 0, 0, 0.2282], ["Sn", "4a", 0, 0, 0.7345], ["Se", "8d", 0.2464, 0, 0.8776], ["S", "8c", 0, 0.2393, 0.5976]], "relaxed_in": "r²SCAN", "starting_structure": "a calculated one from the Open Quantum Materials Database"}, "values": {"host_band_gap_eV": 0.86, "stable_charges": [0, -1], "transition_levels": [{"charges": "0/-1", "above_valence_band_eV": 0.05, "below_conduction_band_eV": 0.81, "kind": "shallow acceptor"}]}, "ground_state": {"method": "r²SCAN", "program": "our DFT code", "energy_above_hull_meV_per_atom": 20, "magnetic_order": "none"}, "notes_on_the_results": {"notes": ["Charges from +1 to −1 were calculated, in a supercell of 48 atoms whose images lie 10.6 Å apart. There, at one mean-value k-point, away from Γ, VASP relaxed six defect structures with PBEsol, and then, with r²SCAN, the best at each charge that the defect held. A relaxation stops, often at its first step in the second functional, once it is predicted to gain under 4 meV more in the first or 8 meV in the second, and that gain is counted. One that runs out of steps may have up to 50 meV left. The size correction (after Kumagai and Oba) uses a static permittivity of 12.5 to 12.8 by axis, from our DFT code's perturbation theory with r²SCAN. That functional gives this crystal a direct gap of only 0.19 eV, so the permittivity is a rough one, from a coarse k-mesh that avoids the points of high symmetry.", "VASP then ran HSE06 on two of the defect's structures and on the perfect cell, with the atoms held. Those are the states that were stable in r²SCAN or might become so, and the hybrid hasn't tested any other charge. The valence-band top is the perfect cell's highest level, moved by r²SCAN's step from its k-point to the true top, and the gap of 0.9 eV is HSE06's by our DFT code. These values leave out spin–orbit coupling, which narrows the ground state's gap by 0.02 eV.", "As the Fermi level rises through the gap, the defect's charge goes from 0 to −1. (0/−1) is shallow: no deeper state of its hole was found, and a hydrogen-like model with a calculated band mass of 0.58 free-electron masses binds it by roughly 0.049 eV. No positive state was found to be stable in the gap.", "Counting from the valence-band top, the study from r²SCAN's energies, in the same gap, has (0/−1) shallow, about 0.049 eV from the valence-band top by a hydrogen-like model.", "At a charge of −1, its 2 nearest S (at first 2.30 Å away) move about 0.05 Å outwards, and its 2 nearest Se (at first 2.44 Å away) move about 0.1 Å inwards.", "In HSE06 some of the charge is in a band at a charge of 0, so that state is left out.", "These further numbers aren't settled. A state at a charge of 0 isn't counted, since some of the charge is in a band. If it is counted, then by HSE06's own states, at 0 and −1, (0/−1) lies 0.12 eV above the valence-band top. The energy of so spread a hole depends on the cell. At its one k-point, the perfect crystal's highest filled level lies 0.12 eV below the valence-band top, and the hole gains up to 0.12 eV by exchange with itself."], "on_the_method": {"known_error": "This sort of defect wasn't checked systematically, but donors' levels deeper than 0.1 eV were 0.3 eV from measured ones on average, and anion vacancies' 0.5 eV."}}, "run_times": {"this_property": ["Our DFT code, r²SCAN single point (8 atoms, 4×4×4 k-mesh): 8 s on 4 vCPUs (AMD EPYC).", "Our DFT code, HSE06 single point with band energies, 2 runs (8 atoms, 75 k-points): 71 s (bands at 2 k-points) and 96 s (bands at 4 k-points) on 16 vCPUs (AMD EPYC).", "Our DFT code, HSE06 single point (8 atoms, 75 k-points): 55 s on 16 vCPUs (AMD EPYC).", "Our DFT code, r²SCAN single point with band energies (8 atoms, 5×5×5 k-mesh, bands at 4 k-points): 13 s on 4 vCPUs (AMD EPYC).", "Our DFT code, r²SCAN DFPT permittivity and Born charges with their ground state (8 atoms, 4×4×4 k-mesh): 3.3 min on 16 vCPUs (AMD EPYC).", "Our DFT code, r²SCAN DFPT Γ-point phonons with their ground state (8 atoms, 4×4×4 k-mesh): 11 min on 16 vCPUs (AMD EPYC).", "pydefect, finite-size charge corrections, 6 runs: 2 to 3 s each on 4 vCPUs, summing to 15 s.", "Its runs, timed or not, include those on the perfect crystal, and the semilocal search for the defect's structures."]}}